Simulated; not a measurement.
{"formula": "MnO", "space_group": "Fm-3m", "property": "the thermal expansion, the Grüneisen parameter, and the volume and bulk modulus when warm", "method": {"name": "quasi-harmonic phonons, starting from the crystal as relaxed in r²SCAN+U (U = 1.7 eV on Mn)", "program": "The DFT code; the learned potential PET-OMat", "settings": {"functional": "PBEsol", "axes": false}, "run_in": "PBEsol", "as_run": ["In PBEsol the crystal relaxed again into space group R-3m. So a difference from a value for the ground state's structure may be partly the structure's."], "by_quantity": ["bulk modulus: PBEsol, Reuss's bound at 300 K, on the crystal relaxed again in that", "Grüneisen parameter, linear thermal expansion: PBEsol, quasi-harmonic to first order, at 300 K, on the crystal relaxed again in that; relaxed again into space group R-3m", "heat capacity: PBEsol, quasi-harmonic to first order, at constant pressure, with the electrons' part, if any, at 300 K, on the crystal relaxed again in that; relaxed again into space group R-3m", "mean linear thermal expansion: PBEsol, quasi-harmonic to first order, on the crystal relaxed again in that; relaxed again into space group R-3m"], "in_general": "Phonons at a few wavevectors are calculated with the crystal pulled and pushed, after relaxing it in the chosen functional. Grüneisen's relation gives the expansion, at the volume of 0 K. Further anharmonicity and magnetic disorder are left out. For 50 simple crystals at 300 K, PBEsol and r²SCAN were typically 5–10% off measurement, and one time in ten a quarter off (Adachi, 2009; Corruccini and Gniewek, 1961; others). The DFT code gives the forces and stresses. Our own scripts take the compliance and the phonons by finite differences, and sum over the modes. Learned potentials, on structures that they relaxed, usually guide the choice of wavevectors and swelling.", "caveats": ["Learned potentials only chose its wavevectors and screened its stability.", "Here the full approximation takes each frequency as a straight line in the strain. In our test on seven cubic crystals, a fifth to a third of its rise over the first-order value came from that simplification.", "This first-order formula was chosen here over the full quasi-harmonic one because it matched measured expansions better, and this crystal may have been among those compared."]}, "values": {"mean_linear_thermal_expansion_at_300_K_by_PBEsol_in_10⁻⁶/K": "12.3 (relaxed again into space group R-3m)", "mean_linear_thermal_expansion_from_300_to_1000_K_by_PBEsol_in_10⁻⁶/K": "13.3 (relaxed again into space group R-3m)", "mean_Grüneisen_parameter_at_300_K_by_PBEsol": "1.62 (relaxed again into space group R-3m)", "thermal_pressure_coefficient_at_300_K_by_PBEsol_in_MPa/K": "5.78 (relaxed again into space group R-3m)", "Reuss_bulk_modulus_at_300_K_by_PBEsol_in_GPa": "152.4 (and 159.2 at 0 K without vibrations)", "heat_capacity_at_constant_pressure_at_300_K_by_PBEsol_in_J/(K·mol_of_atoms)": "22.8 (relaxed again into space group R-3m)", "volume_at_300_K_with_vibrations_by_PBEsol_in_Å³_per_atom": "10.52 (and 10.38 without them)", "mean_linear_thermal_expansion_at_300_K_in_the_full_quasi-harmonic_approximation_by_PBEsol_in_10⁻⁶/K": 13.5, "share_of_the_positive_part_of_the_expansion_at_300_K_that_modes_with_a_negative_Grüneisen_parameter_cancel_by_PBEsol_in_%": 8}, "structure": {"cell": {"a": 4.442}, "sites": [["Mn", "4a", 0, 0, 0], ["O", "4b", 0.5, 0.5, 0.5]], "relaxed_in": "r²SCAN+U (U = 1.7 eV on Mn)", "starting_structure": "a measured one from the Crystallography Open Database"}, "notes_on_the_results": {"notes": ["Thermal expansion, quasi-harmonic to first order, in the DFT code with PBEsol, after relaxing the crystal again in that method, to 10.38 Å³ per atom and space group R-3m. Its largest moment there is 3.96 μB, where r²SCAN+U gave 4.25. The phonons are frozen waves at 10 special wavevectors, in supercells of up to 24 atoms, with the crystal pulled and pushed by up to 0.8%. As a check, a set that samples the zone more coarsely (7 special wavevectors, in supercells of up to 16 atoms) gives a mean coefficient of 11.8 × 10⁻⁶/K and a mean Grüneisen parameter of 1.55. Both sets were chosen by the learned potential PET-OMat, which gives 13.5 × 10⁻⁶/K for the mean coefficient, on a structure that the potential relaxed and DFT didn't.", "Structure in PBEsol: {\"group\": \"R-3m\", \"cell\": {\"a\": 3.144, \"c\": 7.271}, \"sites\": [[\"Mn\", \"3a\", 0, 0, 0], [\"O\", \"3b\", 0, 0, 0.5]]} Neighbours: Mn has 6 O at 2.18 Å [MnO₆ octahedron]. O has 6 Mn at 2.18 Å. The shortest Mn–Mn distance is 3.03 Å.", "At 300 K the mean linear coefficient is 12.3 × 10⁻⁶/K. The mean coefficient is 6.9 at 100 K, 11.0 at 200 K, 12.9 at 400 K, 13.2 at 500 K, 13.4 at 700 K, 13.6 at 1000 K and 13.6 at 1300 K, and averages 13.3 from 300 to 1000 K. The modes and the stiffness are kept as at 0 K, so a real crystal's coefficient usually rises further when hot.", "At 300 K the coefficient is the mean Grüneisen parameter, 1.62, times the heat capacity, 3.57 J/(K cm³), over three times the bulk modulus, 156.0 GPa by Reuss's bound, all at the volume that zero-point motion gives at 0 K. The first two multiply to the thermal pressure coefficient, by which the pressure rises at fixed volume: 5.78 MPa/K. The full quasi-harmonic approximation, which lets the crystal soften as it swells, gives 13.5 × 10⁻⁶/K, and in insulators tends to overshoot. Here the full approximation takes each frequency as a straight line in the strain. In our test on seven cubic crystals, a fifth to a third of its rise over the first-order value came from that simplification.", "The lowest third of the modes, at 102 cm⁻¹ on average and with 89% of their kinetic energy on Mn, have a Grüneisen parameter of 1.34, and add 3.7 × 10⁻⁶/K to the mean coefficient. For the middle third (205 cm⁻¹, 53% on Mn) those are 1.88 and 4.9, and for the highest (344 cm⁻¹, 92% on O) 1.66 and 3.7. In the coarser set of wavevectors the parameters differ from these by up to 0.27, and the frequencies by up to 4%. Modes with a negative Grüneisen parameter cancel 8% of what the rest adds. In the coarser set that share is 8%.", "Zero-point motion changes the static crystal's volume by +0.64%, and warming to 300 K by a further +0.72%, which makes 10.52 Å³ per atom. That takes the bulk modulus from the static crystal's 159.2 GPa to 152.4. The heat capacity at 300 K is 22.4 J/(K·mol of atoms) at constant volume, and 22.8 at constant pressure.", "The calculated modes' frequencies follow, in cm⁻¹ at the volume of 0 K, with each one's Grüneisen parameter under an even pressure in brackets. At q = (1/6, 1/6, 0), which stands for 7.4% of the zone: 82 (4.03), 89 (1.08), 166 (3.48), 200 (1.38), 268 (2.66), 421 (0.81). At q = (1/3, 1/6, 2/3), which stands for 14.8% of the zone: 89 (0.78), 126 (1.65), 225 (3.05), 248 (0.68), 262 (2.61), 425 (1.16). At q = (0, 1/6, 1/3), which stands for 7.4% of the zone: 56 (3.24), 71 (−0.39), 138 (3.59), 141 (2.63), 255 (2.74), 394 (0.56). At q = (0, 1/2, 1), which stands for 3.7% of the zone: 73 (−7.19), 106 (0.58), 200 (0.58), 244 (1.97), 314 (2.23), 380 (1.73). At q = (1/6, 1/3, 1/3), which stands for 14.8% of the zone: 96 (1.04), 128 (0.69), 218 (0.87), 242 (2.69), 307 (2.24), 396 (1.12). At q = (1/2, 0, 0), which stands for 7.4% of the zone: 105 (1.77), 106 (1.87), 197 (3.53), 258 (0.72), 272 (2.49), 427 (1.14). At q = (1/6, 1/2, 2/3), which stands for 14.8% of the zone: 99 (−2.79), 148 (1.02), 190 (0.74), 286 (1.71), 322 (1.97), 365 (1.81). At q = (1/6, 1/6, 1), which stands for 14.8% of the zone: 101 (0.48), 128 (0.91), 186 (0.44), 212 (3.21), 296 (2.13), 388 (1.13). At q = (1/6, 0, 2/3), which stands for 7.4% of the zone: 74 (6.09), 96 (0.25), 96 (8.56), 180 (1.23), 242 (2.61), 405 (0.73). At q = (0, 1/6, 4/3), which stands for 7.4% of the zone: 90 (2.13), 125 (1.67), 177 (3.91), 195 (−0.46), 218 (3.17), 416 (1.10). Here q is in the reciprocal axes of the conventional cell.", "In DFT the crystal is stable at the wavevectors that were calculated, near the volume that zero-point motion gives it, and hasn't been tested elsewhere. It is stable throughout the zone in the learned potential PET-OMat, on a structure that the potential relaxed and DFT didn't. Left out are defects, melting and other changes of phase, and any anharmonicity beyond the modes' shift with strain. The spins keep their order at 0 K, so what its loss does to the volume, which makes Invar and other magnets shrink, is left out too.", "In PBEsol the crystal relaxed again into space group R-3m. So a difference from a value for the ground state's structure may be partly the structure's."]}, "run_times": {"this_calculation": ["PBEsol single point, 10 runs (4 atoms, spin-polarised): from 2 s (864 k-points) to 8 s (196 k-points) on 4 vCPUs, summing to 36 s.", "PBEsol single point, 82 runs (spin-polarised): from 11 s (8 atoms, 616 k-points) to 3.5 min (24 atoms, 224 k-points) on 16 vCPUs, summing to 83 min.", "PBEsol relaxation (4 atoms, 500 k-points, spin-polarised, 7 steps): 7 s on 4 vCPUs (Intel Xeon).", "The learned potential PET-OMat, relaxation, and quasi-harmonic phonons in supercells (2-atom unit cell): 26 s on 4 vCPUs (AMD EPYC).", "Together these used 22 vCPU-hours."]}}